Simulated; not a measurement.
{"formula": "La3FeBi", "space_group": "R3m", "property": "Mössbauer parameters", "of": {"nucleus": "57Fe"}, "method": {"name": "r²SCAN+rVV10", "program": "dft", "known_error": "In our tests its isomer shifts missed 37 measured ones by 0.07 mm/s on average, and its splittings were typically a quarter off, but far more in FeSi, FeP and FeSe and where d orbitals are nearly degenerate."}, "notes": ["The parameters are for atoms at rest. Velocities are for the γ ray of 14.41 keV. The splitting has the sign of eQVzz, for the excited level's tabulated quadrupole moment Q of +160 mb (Stone, IAEA, INDC(NDS)-0833, 2021).", "The isomer shift is against α-iron, at room temperature, from the density at the nucleus by a straight line that is fitted to the measured shifts of 37 sites.", "Spin–orbit coupling is left out, which can move the gradients at and beside Bi. In our tests it moved some heavy elements' by next to nothing, and Bi's in Bi₂Se₃ by over half.", "The remaining notes are on the crystal's structure and ground state.", "r²SCAN puts the magnetic metals Cr, Fe and Co too low in energy beside many of their compounds, so one that has been made can seem unstable, most of all where that element is among its competing phases."], "structure": {"cell": {"a": 7.384, "c": 9.131}, "sites": [["La", "9b", 0.1653, 0.8347, 0], ["Fe", "3a", 0, 0, 0.1408], ["Bi", "3a", 0, 0, 0.6626]], "relaxed_in": "r²SCAN+rVV10", "starting_structure": "a calculated one from the Open Quantum Materials Database"}, "values": {"sites": {"Fe": {"isomer_shift_mm_per_s": -0.32, "quadrupole_splitting_mm_per_s": -0.16, "Vzz_1e21_V_per_m2": -0.99, "asymmetry": 0, "Vzz_axis": "along c"}}}, "ground_state": {"method": "r²SCAN+rVV10", "program": "dft", "energy_above_hull_meV_per_atom": 134, "magnetic_order": "none"}, "notes_on_the_results": {"notes": ["By Löwdin's projections, Fe's d orbitals hold 7.10 electrons, and dxy + dx²−y² − (dxz + dyz)/2 − dz² is 0.00, with z along the axis of Vzz. These counts move charge from anions to cations, so they compare only between sites with like neighbours, and to about 0.03 electron. A positive imbalance makes Vzz more positive, but uneven p orbitals, which aren't counted, often outweigh it."]}, "run_times": {"this_property": ["r²SCAN+rVV10 single point with electric field gradients (5 atoms, 2,916 k-points): 20 s on 16 vCPUs (AMD EPYC).", "r²SCAN+rVV10 single point with electric field gradients (5 atoms, 1,372 k-points): 35 s on 4 vCPUs (AMD EPYC).", "r²SCAN+rVV10 single point (5 atoms, 686 k-points): 33 s on 4 vCPUs (AMD EPYC).", "Together these used 9.9 vCPU-minutes."]}}